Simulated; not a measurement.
{"formula": "Mo5Ge3", "space_group": "P6_3/mcm", "property": "relaxed structure and ground state", "method": {"name": "r²SCAN+D3", "program": "dft", "in_general": "The crystal is relaxed with density functional theory in a plane-wave PAW code, using r²SCAN+D3, with spin. That is r²SCAN, a meta-GGA functional, with the D3(BJ) correction for dispersion forces. DFT starts from a learned potential's guess (PET-MAD or PET-OMat) where that lies near the starting structure, and from the starting structure too where the guess goes far. A few collinear magnetic orders are tried wherever a moment survives, and the relaxation keeps the starting symmetry unless such an order lowers it. All this is at 0 K, for perfectly ordered crystals, without zero-point energy, spin–orbit coupling or a Hubbard U. D3 adds an attraction between pairs of atoms, whose strength goes by their elements and their numbers of neighbours. It is used with Becke–Johnson damping and without its three-body term. D4 has one, but its pair terms differ too, since they depend on charges and have other fitted numbers. In the binding between layers, chains or molecules, that difference outweighed the triples in about half of 38 crystals that we compared. For some elements the pairs' strength can change abruptly with the number of neighbours, which put steps of up to 75 meV per atom in the energies of their measured crystals as we scaled the cells. Such steps turned up with Cr, Mn, Fe, Co, Ni, Ge, Mo, Tc, Ru, Pd, In, Sn, W, Re, Tl and Pb, though seldom with some of them."}, "notes": ["The dispersion term of r²SCAN+D3 can change abruptly with an atom's number of neighbours. As we scaled measured crystals' cells, this put steps of up to 5 meV per atom in the energies of some with Ge, and of up to 13 meV per atom in the energies of some with Mo. We didn't check this crystal or its elements' references for such a step. One could make its cell and energy wrong."], "values": {"volume_Å3_per_atom": 15.01, "density_g_per_cm3": 9.65, "formation_energy_eV_per_atom": -0.023, "band_gap_eV": 0.0, "magnetic_order": "ferromagnetic", "net_spin_moment_μB_per_formula_unit": 0.27, "largest_atomic_spin_moment_μB": 0.06}, "structure": {"cell": {"a": 7.383, "c": 5.088}, "sites": [["Mo", "4d", "1/3", "2/3", 0], ["Mo", "6g", 0.2319, 0, 0.25], ["Ge", "6g", 0.6056, 0, 0.25]], "relaxed_in": "r²SCAN+D3", "starting_structure": "a calculated one from the Materials Project", "before_relaxation": {"space_group": "P6_3/mcm", "cell": {"a": 7.478, "c": 5.129}, "sites": [["Mo", "4d", "1/3", "2/3", 0], ["Mo", "6g", 0.2328, 0, 0.25], ["Ge", "6g", 0.6074, 0, 0.25]]}}, "notes_on_the_results": {"notes": ["Relaxed Mo₅Ge₃: space group P6_3/mcm, 16 atoms in the primitive cell, 15.01 Å³ per atom, 9.65 g/cm³", "Neighbours: Mo1 has 8 Mo (2 at 2.54 and 6 at 3.17 Å) and 6 Ge at 2.60 Å. Mo2 has 5 Ge (2 at 2.53, 1 at 2.76 and 2 at 2.81 Å) and 10 Mo (2 at 2.97, 4 at 3.07 and 4 at 3.17 Å). Ge has 9 Mo at 2.53 to 2.81 Å and 2 Ge at 2.98 Å.", "Formation energy: −0.023 eV per atom, from bcc Mo (space group Im-3m) and Ge (space group Fd-3m).", "Magnetism: undecided, since the lowest states are too close to rank with confidence. The results here are for one of them, which is ferromagnetic, with a net moment of 0.27 μB per formula unit (μ₀M = 0.026 T). The moments within atomic spheres, whose radii are about 0.4 of each atom's shortest bond and so grow with it, are Mo2 0.06 μB. DFT often gives a metal weak moments that the real one lacks, so these may not be real.", "No state is clearly lower than this one, of those found from 11 collinear starts. On the structure relaxed from parallel spins, rougher runs with fewer k-points give the states these energies in meV per magnetic atom, by the share of Mo2–Mo2 pairs that are opposed: 2/3 at 4.71 Å, −0.3; parallel (0.2 μB on Mo), 0; no moments, +1.7. With the full k-points, and relaxed only where that promised a gain, the best other state lies 0.3 meV per magnetic atom lower. That is within these runs' error, and here parallel spins are shown. The atoms that count as magnetic here are 3/5 of the Mo.", "Band gap (r²SCAN+D3): none, so it is a metal. The density of states at the Fermi level, averaged over about 0.1 eV, is 0.87 per eV per atom. Its spin polarisation is 11%, in favour of the majority spin."]}, "run_times": {"this_calculation": ["The learned potential PET-MAD, first guess at the structure, which DFT may not use (16 atoms): 16 s on 4 vCPUs (Intel Xeon).", "r²SCAN+D3 single point, 7 runs (16 atoms): from 10 s (45 k-points, spin-polarised) to 74 s (175 k-points, spin-polarised, light settings) on 4 vCPUs, summing to 2.9 min.", "r²SCAN+D3 single point, 12 runs (spin-polarised): from 14 s to 1.9 min (both of those: 16 atoms, 175 k-points, light settings) on 16 vCPUs, summing to 7.7 min.", "r²SCAN+D3 relaxation (16 atoms, 200 k-points, spin-polarised, 5 steps): 13 s on 16 vCPUs (AMD EPYC).", "r²SCAN+D3 single point (32 atoms, 100 k-points, spin-polarised, light settings): 97 s on 16 vCPUs (Intel Xeon).", "r²SCAN+D3 single point with band energies (16 atoms, 480 k-points, bands at 104 k-points, spin-polarised): 39 s on 16 vCPUs (Intel Xeon).", "s-dftd3, D3 dispersion energies at several volumes (16 atoms): 1 s on 4 vCPUs (AMD EPYC).", "Together these used 2.9 vCPU-hours."]}}